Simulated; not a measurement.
{"formula": "CsNbB2O6", "space_group": "Pmn2_1", "property": "relaxed structure and ground state", "method": {"name": "r²SCAN+rVV10", "program": "dft", "in_general": "The crystal is relaxed with density functional theory in a plane-wave PAW code, using r²SCAN+rVV10, with spin. That is r²SCAN, a meta-GGA functional, with the nonlocal rVV10 term for dispersion forces. DFT starts from a learned potential's guess (PET-MAD or PET-OMat) where that lies near the starting structure, and from the starting structure too where the guess goes far. A few collinear magnetic orders are tried wherever a moment survives, and the relaxation keeps the starting symmetry unless such an order lowers it. All this is at 0 K, for perfectly ordered crystals, without zero-point energy, spin–orbit coupling or a Hubbard U."}, "values": {"volume_Å3_per_atom": 14.49, "density_g_per_cm3": 3.94, "formation_energy_eV_per_atom": -2.746, "cohesive_energy_eV_per_atom": 6.47, "band_gap_eV": 3.73, "least_direct_gap_eV": 3.93, "magnetic_order": "none"}, "structure": {"cell": {"a": 7.555, "b": 3.962, "c": 9.68}, "sites": [["Cs", "2a", 0, 0.0419, 0], ["Nb", "2a", 0, 0.3653, 0.3936], ["B", "4b", 0.1637, 0.5159, 0.6812], ["O", "2a", 0, 0.5481, 0.7469], ["O", "2a", 0, 0.9113, 0.3932], ["O", "4b", 0.1776, 0.4204, 0.5476], ["O", "4b", 0.191, 0.4104, 0.2575]], "relaxed_in": "r²SCAN+rVV10", "starting_structure": "a measured one from the Crystallography Open Database", "before_relaxation": {"space_group": "Pmn2_1", "cell": {"a": 7.527, "b": 3.988, "c": 9.717}, "sites": [["Cs", "2a", 0, 0.073, 0], ["Nb", "2a", 0, 0.3852, 0.3913], ["B", "4b", 0.1633, 0.509, 0.6784], ["O", "2a", 0, 0.535, 0.7453], ["O", "2a", 0, 0.94, 0.3904], ["O", "4b", 0.1782, 0.446, 0.5432], ["O", "4b", 0.1902, 0.437, 0.2677]]}}, "measured": ["Measured at an unlisted temperature: a = 7.527 Å, b = 3.988 Å and c = 9.717 Å (Akella and Keszler, Journal of Solid State Chemistry, 1995; COD 1510644). The relaxed volume is 0.7% smaller. In the measured cell, the relaxed fractional coordinates put every atom within 0.15 Å of its measured place."], "notes_on_the_results": {"notes": ["Relaxed CsNbB₂O₆: space group Pmn2_1, 20 atoms in the primitive cell, 14.49 Å³ per atom, 3.94 g/cm³", "Neighbours: Cs has 8 O at 3.08 to 3.27 Å [5 more O at 3.76 to 3.84 Å]. Nb has 6 O at 1.80 to 2.16 Å [NbO₆ octahedron, uneven bonds, angles 83 to 96°]. B has 3 O (2 at 1.35 and 1 at 1.40 Å). O1 has 2 B at 1.40 Å (125° apart) and 2 Cs at 3.14 and 3.17 Å. O2 has 2 Nb at 1.80 and 2.16 Å (180° apart). O3 has 1 B at 1.35 Å, 1 Nb at 2.02 Å (B–O–Nb 133°) and 2 Cs at 3.08 and 3.27 Å. O4 has 1 B at 1.35 Å, 1 Nb at 1.96 Å (B–O–Nb 169°) and 1 Cs at 3.23 Å. The shortest Cs–B distance is 3.55 Å, Cs–Cs 3.96 Å and Nb–Nb 3.96 Å.", "DFT ends in this structure both from the starting structure and from a learned potential's guess.", "Formation energy: −2.746 eV per atom, from bcc Cs (space group Im-3m), bcc Nb (space group Im-3m), α-rhombohedral B (space group R-3m) and O₂ molecules.", "Magnetism: no moments survive from a start with parallel spins.", "Band gap (r²SCAN+rVV10): 3.73 eV, indirect, from the zone-boundary point k = (0, 0.5, 0) to Γ. The least direct gap is 3.93 eV, at Γ. Here k is in the reciprocal axes of the conventional cell."]}, "run_times": {"this_calculation": ["r²SCAN+rVV10 single point, 3 runs (20 atoms): from 16 s to 39 s (both of those: 36 k-points, spin-polarised) on 4 vCPUs, summing to 78 s.", "r²SCAN+rVV10 relaxation, 2 runs (20 atoms): 19 s (36 k-points, 7 steps) and 25 s (24 k-points, 8 steps) on 4 vCPUs (Intel Xeon 6975P-C).", "r²SCAN+rVV10 single point with band energies, 2 runs (20 atoms, 36 k-points): 21 s (bands at 29 k-points) and 28 s (bands at 67 k-points) on 16 vCPUs (Intel Xeon).", "r²SCAN+rVV10 single point with band energies (20 atoms, 36 k-points, bands at 10 k-points): 21 s on 4 vCPUs (AMD EPYC).", "Together these used 23 vCPU-minutes."]}}